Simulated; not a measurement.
{"formula": "YP3O9", "space_group": "P2_1/m", "property": "dielectric response", "method": {"name": "r²SCAN perturbation theory, at 0 K", "program": "dft", "known_error": "In our tests against measurements, in r²SCAN, electronic permittivities of main-group and closed-shell compounds were typically 4% too high (65 crystals), and static ones under 20 were 4% off (85, mostly measured at room temperature)."}, "notes": ["The indices and the reflectance, at normal incidence, hold well below the gap and above the vibrations, and the polarisability is by Clausius and Mossotti's relation. A single permittivity is a mean over directions, and the single index and the reflectance follow from the mean electronic permittivity. The principal indices are listed lowest first, and the birefringence is their spread.", "Tensors have x along a and y in the plane of a and b, and a Born tensor is that of the atom at its site's listed position, with a row for each direction of the field. An element's sites are numbered in the structure's order.", "The listed frequencies are harmonic, at Γ and transverse, with each degenerate set given once. Stability away from Γ wasn't calculated.", "The remaining notes are on the crystal's structure and ground state.", "The gap in r²SCAN is typically 20 to 30% too narrow, by our tests."], "values": {"static_permittivity": 5.56, "electronic_permittivity": 2.44, "ionic_permittivity": 3.12, "refractive_index": 1.56, "principal_refractive_indices": [1.55, 1.568, 1.572], "birefringence": 0.023, "reflectance_below_the_gap": 0.048, "electronic_polarisability_Å3_per_formula_unit": 14.6, "static_permittivity_tensor": [[5.54, 0, 0.24], [0, 6.0, 0], [0.24, 0, 5.15]], "electronic_permittivity_tensor": [[2.44, 0, 0.04], [0, 2.46, 0], [0.04, 0, 2.43]], "born_charges_e": [{"site": "Y1", "mean": 4.06, "tensor": [[4.04, 0, -0.07], [0, 3.82, 0], [0.31, 0, 4.31]]}, {"site": "Y2", "mean": 4.07, "tensor": [[3.92, 0, -0.29], [0, 3.86, 0], [0.13, 0, 4.42]]}, {"site": "P1", "mean": 3.66, "tensor": [[3.87, 0, 0.53], [0, 4.13, 0], [0, 0, 2.98]]}, {"site": "P2", "mean": 3.69, "tensor": [[3.93, 0, 0.76], [0, 4.05, 0], [-0.08, 0, 3.09]]}, {"site": "P3", "mean": 3.66, "tensor": [[3.42, -0.15, 0.28], [0.29, 3.96, 0.18], [-0.21, 0.25, 3.59]]}, {"site": "P4", "mean": 3.65, "tensor": [[3.53, 0.02, -0.01], [-0.49, 3.91, 0.06], [0.59, 0.37, 3.53]]}, {"site": "O1", "mean": -1.61, "tensor": [[-2.6, 0, 0.38], [0, -1.12, 0], [0.5, 0, -1.11]]}, {"site": "O2", "mean": -1.63, "tensor": [[-2.69, 0, 0.39], [0, -1.09, 0], [0.53, 0, -1.12]]}, {"site": "O3", "mean": -1.68, "tensor": [[-2.77, 0, -0.63], [0, -1.06, 0], [-0.57, 0, -1.22]]}, {"site": "O4", "mean": -1.66, "tensor": [[-2.74, 0, -0.69], [0, -1.01, 0], [-0.56, 0, -1.24]]}, {"site": "O5", "mean": -1.63, "tensor": [[-1.3, 0.25, 0.34], [0.26, -1.72, -0.83], [0.41, -0.78, -1.87]]}, {"site": "O6", "mean": -1.75, "tensor": [[-1.18, 0.49, -0.26], [0.44, -2.76, 1.06], [-0.08, 0.84, -1.3]]}, {"site": "O7", "mean": -1.68, "tensor": [[-1.14, 0.24, -0.42], [0.38, -1.67, 0.83], [-0.52, 0.79, -2.24]]}, {"site": "O8", "mean": -1.64, "tensor": [[-1.1, 0.13, 0.27], [0.17, -1.59, -0.9], [0.06, -0.79, -2.23]]}, {"site": "O9", "mean": -1.73, "tensor": [[-0.98, 0.2, -0.08], [-0.01, -3.05, 0.75], [-0.06, 0.67, -1.17]]}, {"site": "O10", "mean": -1.67, "tensor": [[-0.99, -0.02, 0.07], [-0.17, -1.8, 0.89], [0.2, 0.92, -2.23]]}, {"site": "O11", "mean": -1.65, "tensor": [[-2.74, -0.32, -0.38], [-0.31, -1.07, -0.12], [-0.54, -0.11, -1.14]]}], "infrared_active_frequencies_cm-1": [81, 83, 83, 98, 101, 113, 119, 123, 126, 128, 133, 145, 148, 163, 174, 185, 203, 206, 217, 234, 248, 252, 268, 280, 285, 301, 304, 323, 326, 347, 369, 378, 382, 399, 400, 407, 419, 439, 459, 459, 482, 490, 503, 519, 525, 530, 544, 567, 582, 589, 596, 692, 705, 736, 753, 788, 793, 911, 969, 977, 1031, 1079, 1092, 1115, 1119, 1143, 1159, 1187, 1200, 1228, 1229, 1238, 1243, 1245, 1298], "permittivity_that_each_adds": [0.0, 0.0, 0.0, 0.0, 0.0, 0.01, 0.0, 0.01, 0.12, 0.01, 0.14, 0.04, 0.01, 0.05, 0.0, 0.02, 0.05, 0.46, 0.35, 0.06, 0.03, 0.15, 0.14, 0.06, 0.02, 0.06, 0.01, 0.0, 0.01, 0.01, 0.07, 0.01, 0.02, 0.06, 0.02, 0.0, 0.0, 0.08, 0.18, 0.01, 0.1, 0.02, 0.03, 0.03, 0.04, 0.0, 0.01, 0.0, 0.01, 0.01, 0.01, 0.0, 0.0, 0.02, 0.0, 0.01, 0.01, 0.08, 0.1, 0.01, 0.12, 0.0, 0.01, 0.03, 0.0, 0.02, 0.0, 0.0, 0.0, 0.05, 0.0, 0.06, 0.0, 0.08, 0.01], "other_optical_frequencies_cm-1": [34, 55, 60, 72, 78, 82, 85, 102, 113, 115, 124, 129, 133, 134, 150, 159, 162, 168, 178, 191, 201, 217, 226, 255, 256, 267, 274, 292, 301, 315, 327, 328, 337, 372, 382, 384, 400, 401, 408, 417, 442, 459, 461, 485, 490, 505, 517, 521, 528, 541, 568, 581, 588, 604, 695, 697, 742, 753, 794, 796, 910, 974, 988, 1027, 1064, 1085, 1093, 1117, 1117, 1159, 1168, 1197, 1226, 1228, 1233, 1243, 1252, 1348], "highest_polar_longitudinal_frequency_cm-1": 1342}, "structure": {"cell": {"a": 7.008, "b": 9.714, "c": 11.047, "beta": 91.86}, "sites": [["Y", "2e", 0.1731, 0.25, 0.4633], ["Y", "2e", 0.3117, 0.25, 0.9815], ["P", "2e", 0.6851, 0.25, 0.3727], ["P", "2e", 0.8224, 0.25, 0.8949], ["P", "4f", 0.2663, 0.0102, 0.2326], ["P", "4f", 0.3271, 0.0339, 0.716], ["O", "2e", 0.4904, 0.25, 0.4228], ["O", "2e", 0.626, 0.25, 0.9424], ["O", "2e", 0.8524, 0.25, 0.4595], ["O", "2e", 0.989, 0.25, 0.9816], ["O", "4f", 0.1492, 0.0864, 0.32], ["O", "4f", 0.151, 0.6251, 0.1974], ["O", "4f", 0.2292, 0.0911, 0.6057], ["O", "4f", 0.2804, 0.0902, 0.8363], ["O", "4f", 0.2959, 0.6279, 0.723], ["O", "4f", 0.3279, 0.0839, 0.122], ["O", "4f", 0.449, 0.5503, 0.3052]], "relaxed_in": "r²SCAN", "starting_structure": "a measured one from the Crystallography Open Database"}, "ground_state": {"method": "r²SCAN", "program": "dft", "energy_above_hull_meV_per_atom": 0, "magnetic_order": "none"}, "notes_on_the_results": {"notes": ["Of the 3.12 that the ions add to the mean permittivity, 0.46 comes from the vibration at 206 cm⁻¹ (kinetic energy 54% Y and 37% O) and 0.35 from that at 217 cm⁻¹ (53% Y, 36% O and 11% P). The lowest vibration that adds 0.1 or more is at 126 cm⁻¹ (72% O and 19% P), and adds 0.12. The polar vibrations' mean frequency, weighted by what each adds and taken over inverse squares, is 244 cm⁻¹.", "The lowest optical vibration's kinetic energy is 68% O, 18% Y and 15% P, and the highest one's 57% O and 43% P.", "The structure's symmetry forbids piezoelectricity."]}, "run_times": {"this_property": ["r²SCAN DFPT Γ-point phonons, permittivity and Born charges with their ground state (52 atoms, 12 k-points, further k-points of its own for the field's response): 3.5 min on 16 vCPUs (AMD EPYC)."]}}